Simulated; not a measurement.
{"formula": "AuSbO4", "space_group": "Cc", "property": "orbital make-up of the electronic states", "method": {"name": "r²SCAN, with Löwdin's projections of the states", "program": "our DFT code", "known_error": "In our tests on 61 crystals, our DFT code and VASP agreed within 0.05 eV on a centre and 1 point on a share nine times in ten, but another choice of orbitals often changes a share by 10 to 60% of itself, and typically moves a centre by 0.1 eV, or by 0.3 for an early metal's d and 0.7 for a metal's p."}, "notes": ["Our DFT code projects the states on free atoms' orbitals, made orthogonal by Löwdin's method, and our own script averages over energy, so counts and shares are approximate.", "A shell's centre is the mean energy of the middle 80% of its filled states, over all its element's atoms, and its marks are the means around their 10% and 90% points. Its count includes its share of the bonds, so a formally empty shell has one too.", "What a shell has below the lowest energy that is counted, as in the 2s bands of N, O and F, is left out, so its count can be short.", "Energies are from the valence-band top, and states are counted down to −12 eV, or −17 for Sb 5s. A shell may have gaps between its marks, so its centre is a mean and needn't be a level. Weight in a distant band can pull a mark far out, and the centre too.", "The shares of the highest filled and the lowest empty state are means over any states that are degenerate with them. Those within 0.3 eV can differ, since a flatter band nearby can outweigh that state.", "The rest of the states lies in shells that aren't named, such as most elements' outer s, or in no orbital, as between the atoms. Most metals' empty p shells aren't projected on, so their neighbours' counts and shares take in part of that weight.", "These states are calculated without spin–orbit coupling, which would split Au 5d and Sb 5p.", "The remaining notes are on the crystal's structure and ground state.", "With spin–orbit coupling a gap in r²SCAN is usually too narrow, so it needn't be nearer the real one than the gap without."], "caution": "The crystal's structure or ground state is in some doubt; see the notes after the results.", "values": {"filled_shells": {"Au 5d": {"electrons_per_atom": 8.8, "centre_eV": -3.79, "lower_mark_eV": -6.9, "upper_mark_eV": -0.8}, "Sb 5s": {"electrons_per_atom": 0.7, "centre_eV": -9.08, "lower_mark_eV": -10.5, "upper_mark_eV": -4.8}, "Sb 5p": {"electrons_per_atom": 1.1, "centre_eV": -5.69, "lower_mark_eV": -7.8, "upper_mark_eV": -2.5}, "O 2p": {"electrons_per_atom": 5.0, "centre_eV": -3.57, "lower_mark_eV": -7.3, "upper_mark_eV": -0.9}}, "shares_within_0.3_eV_of_the_valence_band_top_percent": {"O 2p": 60, "Au 5d": 34, "Sb 5p": 1, "the rest": 6}, "shares_within_0.3_eV_of_the_conduction_band_bottom_percent": {"O 2p": 39, "Au 5d": 37, "Sb 5s": 7, "Sb 5p": 3, "the rest": 13}, "shares_of_the_highest_filled_state_percent": {"O 2p": 59, "Au 5d": 34, "the rest": 6}, "shares_of_the_lowest_empty_state_percent": {"Sb 5s": 33, "O 2p": 31, "Au 5d": 9, "Sb 5p": 3, "the rest": 25}}, "structure": {"cell": {"a": 6.79, "b": 8.841, "c": 5.526, "beta": 118.63}, "sites": [["Au", "4a", 0, 0.1133, 0], ["Sb", "4a", 0.022, 0.3668, 0.5155], ["O", "4a", 0.1416, 0.2375, 0.3344], ["O", "4a", 0.192, 0.2169, 0.8453], ["O", "4a", 0.3258, 0.4813, 0.6613], ["O", "4a", 0.4198, 0.0227, 0.2314]], "relaxed_in": "r²SCAN", "starting_structure": "a calculated one from the Alexandria database"}, "ground_state": {"method": "r²SCAN", "program": "our DFT code", "energy_above_hull_meV_per_atom": 78, "magnetic_order": "none"}, "notes_on_the_results": {"notes": ["The remaining notes are on the crystal's structure and ground state.", "Another structure of this formula, one from Alexandria in space group Cmmm, lies 35 meV per atom below the crystal.", "In our tests on compounds of Rh, Ir, Pd, Pt or Au with oxygen or a halogen, so narrow a gap in r²SCAN was typically 45 to 65% narrower than HSE06's, which may itself be too wide."]}, "run_times": {"this_property": ["Our DFT code, r²SCAN single point with density of states (12 atoms, 6×6×6 k-mesh, 1,452-point k-mesh for the density of states): 59 s on 16 vCPUs (Intel Xeon)."]}}